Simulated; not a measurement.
{"formula": "WSi2", "space_group": "P6_222", "property": "point defect", "of": {"defect": "Al on Si's site"}, "method": {"name": "r²SCAN supercell at one k-point, searched from several starting structures in PBEsol, corrected for its size, and set against HSE06's band edges", "program": "VASP 6.6.1, with our DFT code for the band edges and the permittivity, and pydefect 0.10.1 for the correction", "known_error": "Twenty-four acceptors' levels were 0.26 eV from measured ones on average, and mostly too deep; formation energies were 0.5 eV off for Schottky and Frenkel pairs, nearly all in halides, and a like calculation of neutral oxygen vacancies was 0.8 eV off."}, "notes": ["Charges from +1 to −1 were calculated, in a supercell of 72 atoms whose images lie 10.3 Å apart. There, at one mean-value k-point, away from Γ, VASP relaxed six defect structures with PBEsol, and then, with r²SCAN, the best at each charge that the defect held. A relaxation stops, often at its first step in the second functional, once it is predicted to gain under 4 meV more in the first or 8 meV in the second, and that gain is counted. One that runs out of steps may have up to 50 meV left. The size correction (after Kumagai and Oba) uses a static permittivity of 48 to 52 by axis.", "Only the nearest neighbours are listed, so longer bonds may be left out.", "The remaining notes are on the crystal's structure and ground state.", "A real form can lie above another if it is made at high pressure or temperature. DFT can also misrank two forms, as r²SCAN puts rutile above anatase, and hcp Co above bcc.", "In an intermetallic compound, boride, carbide or silicide of a transition metal, the gap in r²SCAN can be too wide as well as too narrow."], "caution": "Some of these results are doubtful; see the notes after them.", "values": {"host_band_gap_eV": 0.44, "stable_charges": [0, -1], "transition_levels": [{"charges": "0/-1", "above_valence_band_eV": 0.0, "below_conduction_band_eV": 0.44, "kind": "shallow acceptor"}], "formation_energy_with_fermi_level_at_valence_band_top_eV": {"0": -0.41, "-1": -0.4}, "formation_energy_with_fermi_level_in_mid_gap_eV": -0.62, "growth_for_these_energies": {"favours_the_defect": "most", "chemical_potentials_from_elements_at_0_K_eV": {"Al": -0.19, "Si": 0.0}, "in_equilibrium_with": ["solid W₂AlSi₃ from the Materials Project"]}}, "structure": {"cell": {"a": 4.58, "c": 6.609}, "sites": [["W", "3c", 0.5, 0, 0], ["Si", "6i", 0.1636, 0.3272, 0]], "relaxed_in": "r²SCAN", "starting_structure": "a calculated one from the Materials Project"}, "ground_state": {"method": "r²SCAN", "program": "our DFT code", "energy_above_hull_meV_per_atom": 72, "magnetic_order": "none"}, "notes_on_the_results": {"notes": ["Its formation energy is below zero at every Fermi level, so either the crystal takes up this defect in bulk, or a competing phase that would limit it isn't listed.", "Aligned by the mean electrostatic potential, HSE06's valence-band top lies 0.16 eV below r²SCAN's, and its conduction-band bottom 0.13 eV above r²SCAN's, whose gap is 0.15 eV with the supercell's settings. These values leave out spin–orbit coupling, which narrows the ground state's gap by 0.02 eV. Unless it is said below, a deep level stays put while those edges move, so its depth changes by that edge's shift.", "The level (0/−1) is shallow: no deeper state of its hole was found by a search that began in PBEsol, and a hydrogen-like model with a calculated band mass of 0.47 free-electron masses binds it by under 0.01 eV.", "At a charge of −1, it has 5 Si at 2.55 to 2.66 Å and 5 W at 2.62 to 2.70 Å, where Si had 5 Si at 2.56 to 2.67 Å and 5 W at 2.58 to 2.67 Å.", "The remaining notes are on the crystal's structure and ground state.", "The crystal lies 72 meV per atom above another structure of this formula, a measured one (COD 1532195) in space group I4/mmm."]}, "run_times": {"this_property": ["Our DFT code, r²SCAN single point (9 atoms, 100 k-points): 5 s on 4 vCPUs (AMD EPYC).", "Our DFT code, HSE06 single point with band energies (9 atoms, 144 k-points, bands at 3 k-points): 39 s on 16 vCPUs (AMD EPYC).", "Our DFT code, r²SCAN single point with band energies (9 atoms, 245 k-points, bands at 4 k-points): 7 s on 4 vCPUs (AMD EPYC).", "Our DFT code, r²SCAN DFPT Γ-point phonons, permittivity and Born charges with their ground state (9 atoms, 245 k-points, 700-point k-mesh for the density and further k-points of its own for the field's response): 25 s on 16 vCPUs (AMD EPYC).", "pydefect, finite-size charge corrections, 5 runs: 2 s each on 4 vCPUs (Intel Xeon), summing to 10 s.", "Its runs, timed or not, include those on the perfect crystal, and any on an element, but not those behind its hull of competing phases."]}}